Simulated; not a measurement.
{"formula": "BaSnO3", "space_group": "Pm-3m", "property": "point defect", "of": {"defect": "F on O's site"}, "method": {"name": "r²SCAN supercell at one k-point, searched from several starting structures in PBEsol, relaxed in VASP, given its energies by single points in our DFT code, corrected for its size, and set against HSE06's band edges, with VASP's changes of energy in a larger supercell of 130 atoms", "program": "VASP 6.6.1 for the supercells' structures, with our DFT code for their energies, our DFT code for the band edges and the permittivity, and pydefect 0.10.1 for the correction", "known_error": "Twenty donors' levels were 0.15 eV from measured ones on average, but the seven deeper than 0.1 eV were 0.4 off and the worst 1.4; formation energies were 0.5 eV off for Schottky and Frenkel pairs, nearly all in halides, and a like calculation of neutral oxygen vacancies was 0.8 eV off; those tests had no larger supercell. All those tests but the oxygen vacancies' had VASP's energies for the supercells, and not our DFT code's. The cells weren't relaxed again in our DFT code, which would usually change the energies only slightly."}, "notes": ["Charges from +1 to −1 were calculated, in a supercell of 60 atoms whose images lie 10.1 Å apart. There, at one mean-value k-point, away from Γ, VASP relaxed six defect structures with PBEsol, and then, with r²SCAN, the best at each charge that the defect held. A relaxation stops, often at its first step in the second functional, once it is predicted to gain under 4 meV more in the first or 8 meV in the second, and that gain is counted. One that runs out of steps may have up to 50 meV left. The size correction (after Kumagai and Oba) uses a static permittivity of 18.3.", "The remaining notes are on the crystal's structure and ground state.", "The gap of an oxide of Zn, Cd, In or tetravalent Sn in r²SCAN is often half the real one."], "caution": "Some of these results are doubtful; see the notes after them.", "structure": {"cell": {"a": 4.131}, "sites": [["Ba", "1a", 0, 0, 0], ["Sn", "1b", 0.5, 0.5, 0.5], ["O", "3c", 0, 0.5, 0.5]], "relaxed_in": "r²SCAN", "starting_structure": "a measured one from the Crystallography Open Database"}, "values": {"host_band_gap_eV": 2.51, "stable_charges": [1, 0], "further_charges_may_be_stable": true, "transition_levels": [{"charges": "+1/0", "above_valence_band_eV": 2.5, "below_conduction_band_eV": 0.01, "kind": "shallow donor"}], "formation_energy_with_fermi_level_at_valence_band_top_eV": {"+1": -2.16, "0": 0.35}, "formation_energy_with_fermi_level_in_mid_gap_eV": -0.9, "growth_for_these_energies": {"favours_the_defect": "most", "chemical_potentials_from_elements_at_0_K_eV": {"F": -4.32, "O": -2.8}, "in_equilibrium_with": ["elemental Sn", "solid SnO₂ from the Materials Project", "solid BaF₂ from the Materials Project"]}}, "ground_state": {"method": "r²SCAN", "program": "our DFT code", "energy_above_hull_meV_per_atom": 0, "magnetic_order": "none"}, "notes_on_the_results": {"notes": ["Aligned by the mean electrostatic potential, HSE06's valence-band top lies 0.83 eV below r²SCAN's, and its conduction-band bottom 0.12 eV above r²SCAN's, whose gap is 1.56 eV with the supercell's settings. These values leave out spin–orbit coupling, which hardly changes the ground state's gap. Unless it is said below, a deep level stays put while those edges move, so its depth changes by that edge's shift.", "The formation energies and levels are from single points in our DFT code with r²SCAN, at the same k-point, on the structures that VASP relaxed: the perfect cell's and the defect's at a charge of +1. The elements' energies are our DFT code's too, as the chemical potentials are. The structures, the spins, the orbitals that decide which states count, the band masses and the changes in the larger supercell are VASP's. So are r²SCAN's own gap and band edges above.", "With r²SCAN, VASP also relaxed the states that are stable or nearly so in a larger supercell, of 130 atoms whose images lie 13.1 Å apart, and corrected them likewise. That changed their energies by −0.02 eV at +1. The results include those changes, while the structures and any other state's energy are the first cell's. Counting from the valence-band top, the first cell alone gave (+1/0) shallow, under 0.01 eV from the conduction-band bottom by a hydrogen-like model.", "The level (+1/0) is shallow: no deeper state of its electron was found by a search that began in PBEsol, and a hydrogen-like model with a calculated band mass of 0.2 free-electron masses binds it by under 0.01 eV.", "At a charge of +1, it has 2 Sn at 2.19 Å and 4 Ba at 2.97 Å, where O had 2 Sn at 2.07 Å and 4 Ba at 2.92 Å.", "At a charge of −1 the extra electrons spread widely from each of the search's usual starting structures that settled in PBEsol, whose conduction band lies too low. So two distorted starting structures were relaxed again at a k-point where that band lies 1.35 eV higher. None gave a settled structure with those electrons localised in the gap. A DX centre isn't ruled out.", "F₂ and O₂ are taken as no richer than at 1000 K and 1 bar, and all else is at 0 K. With the Fermi level less than 2.16 eV above the valence-band top its energy is below zero, so it would form until it had pushed the Fermi level back.", "Only the nearest neighbours are listed, so longer bonds may be left out. HSE06 often makes so wide a gap too narrow, by a few tenths of an eV or, in the widest, by over 2 eV, so levels may lie further from one edge or both than is given, and one just inside the true gap may be missed. The edges' error also passes into the formation energies of charged states, and of those with a shallow or localised carrier."]}, "run_times": {"this_property": ["Our DFT code, r²SCAN single point, 3 runs: from 4 s (5 atoms, 128 k-points) to 21 s (60 atoms, 1 k-point, charged cell) on 4 vCPUs, summing to 32 s.", "Our DFT code, HSE06 single point (5 atoms, 128 k-points): 8 s on 16 vCPUs (AMD EPYC).", "Our DFT code, r²SCAN single point with band energies (5 atoms, 256 k-points, bands at 4 k-points): 4 s on 4 vCPUs (AMD EPYC).", "Our DFT code, r²SCAN DFPT Γ-point phonons, permittivity and Born charges with their ground state (5 atoms, 256 k-points, further k-points of its own for the field's response): 19 s on 4 vCPUs (AMD EPYC).", "pydefect, finite-size charge corrections, 6 runs: 2 to 3 s each on 4 vCPUs (AMD EPYC), summing to 16 s.", "Its runs, timed or not, include those on the perfect crystal, and any on an element, but not those behind its hull of competing phases."]}}